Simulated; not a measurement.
{"formula": "Sr2AlOsO6", "space_group": "Fm-3m", "property": "band gap", "method": {"name": "HSE06, without phonons or spin–orbit coupling", "program": "dft", "known_error": "In our one test on a magnet of a 4d or 5d metal HSE06's gap was about 2 eV wider than the measured one, and in 44 magnetic insulators of 3d metals it missed by 0.7 eV on average."}, "notes": ["Whether the gap is direct is judged in the zone of the magnetic cell, which is twice as large as the crystal's primitive cell and folds its bands.", "Spin–orbit coupling, which is left out, may change this gap.", "The remaining notes are on the crystal's structure and ground state.", "The magnetic orders were compared without spin–orbit coupling, which is strong on Os, and can change which is lowest.", "r²SCAN can choose the wrong magnetic order, or give one to a crystal that really has none."], "caution": "Some of these results are doubtful; see the notes after them.", "structure": {"cell": {"a": 7.719}, "sites": [["Sr", "8c", 0.25, 0.25, 0.25], ["Al", "4a", 0, 0, 0], ["Os", "4b", 0.5, 0.5, 0.5], ["O", "24e", 0.2464, 0, 0]], "relaxed_in": "r²SCAN", "starting_structure": "a calculated one from the Alexandria database"}, "values": {"band_gap_eV": 1.73, "gap_type": "indirect", "least_direct_gap_eV": 2.16, "band_gap_with_spin_orbit_eV": null}, "ground_state": {"method": "r²SCAN", "program": "dft", "energy_above_hull_meV_per_atom": 0, "band_gap_eV": 0.52, "band_gap_with_spin_orbit_eV": 0.54, "magnetic_order": "antiferromagnetic"}, "notes_on_the_results": {"notes": ["HSE06 can hold up moments and open a false gap in a compound of a 4d or 5d metal that is really a metal, as many ruthenates and molybdates are.", "HSE06 with spin–orbit coupling isn't set up here for magnets. The change that the coupling makes in r²SCAN would leave a gap of 1.75 eV, but what it does to this partly filled shell there needn't hold in HSE06."]}, "run_times": {"this_property": ["HSE06 single point (20 atoms, 32 k-points, spin-polarised): 18 s on 16 vCPUs (Intel Xeon)."]}}